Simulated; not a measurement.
{"material": "amorphous Sb₅₃Ge₁₄Se₃₃", "family": "selector and phase-change alloys", "design": {"base": "Sb", "second": "Se", "second_percent": 33, "third": "Ge", "third_percent": 14, "fourth": null, "fourth_percent": 0}, "nominal_atomic_percent": {"Ge": 14.0, "Sb": 53.0, "Se": 33.0}, "method": "One cell of this glass, which learned potentials quenched from the melt and DFT then relaxed. One cell's values scatter about the glass's. The melts were cooled under a load, which was chosen to bring six trial glasses near their measured densities. So fast a quench leaves more disorder than a real glass has, and the composition may really crystallise or unmix. VASP then calculated the cells in r²SCAN+rVV10 at one k-point, without spin. A learned potential proposes how the ions follow a strain or a field, and directions in which it slides are pinned. That can leave one cell's modulus a fifth too high. The moduli are Voigt's averages, an upper bound. Neighbours are counted within 0.4 Å of the sum of their covalent radii but not across four-membered rings, and their means are over the atoms. The mean bond length averages each kind of bond's median. The formation energy is from the elements' crystals and molecules, with no correction. The electrons' responses are plain r²SCAN's. The spectrum is of independent electrons on a finer mesh, with the empty bands raised by HSE06's shift. Tauc's line is fitted where α is 100,000 to 400,000 per cm. The index is at 1550 nm, from that spectrum alone. The index leaves out the defects' absorption, below the Tauc gap or under 0.25 eV in r²SCAN. A nearly gapless cell's index can be a fifth from the others'.", "check_against_measurements": {"summary": "Against measurements on chalcogenide films and glasses, this method's mean error, and its root-mean-square error in a change, were: density 3% low and 4% (32 cases, and 1 with no value); Young's modulus 14% low and 20% (32 cases); index 7% high and 11% (18 cases); dielectric constant κ 4% high and 24% (8 cases, and 2 with no value); Tauc gap 22% low and 29% (27 cases). Over amorphous materials of all sorts, they were 1% high and 2% for 50 bond lengths, and 1% high and 13% for 53 coordination numbers. Between like materials the Tauc gap did no better than predicting no change. There were too few cases to judge dielectric constant κ. No formation energy or thermal conductivity was compared.", "properties": {"density": {"bar": "met", "least_change_taken_as_resolved": "10%"}, "Young's modulus": {"bar": "missed, with an error in a change of 20%, against a bar of 13% and 44% for predicting no change", "least_change_taken_as_resolved": "22%"}, "refractive index": {"bar": "missed, with an error in a change of 11%, against a bar of 3.5% and 22% for predicting no change", "least_change_taken_as_resolved": "13%"}, "mean bond length": {"bar": "missed, with an error in a change of 2.7% among films, against a bar of 2% and 22% for predicting no change", "least_change_taken_as_resolved": "4%"}, "mean coordination number": {"bar": "missed, with an error in a change of 13% (15% among films), against a bar of 10% and 69% for predicting no change", "least_change_taken_as_resolved": "17%"}}, "failed": {"Tauc gap, between like materials": "an error in a change of 29%, against a bar of 9% and 24% for predicting no change"}}, "atoms_in_the_cell": {"Ge": 14, "Sb": 52, "Se": 32}, "density_g_per_cm3": 5.526, "youngs_modulus_gpa": 30.259, "mean_coordination": 2.837, "mean_bond_length_angstrom": 2.707, "formation_energy_ev_per_atom": -0.028, "refractive_index": 4.744, "tauc_gap_ev": 0.548, "bulk_modulus_gpa": 23.194, "shear_modulus_gpa": 11.796, "hse06_gap_between_levels_at_gamma_ev": 0.693, "failures": ["It gave no response to a field. The electrons didn't reach self-consistency."], "structure_from_the_learned_potential": {"cubic_cell_side_angstrom": 14.275, "positions_angstrom": {"Ge": [[3.098, 4.182, 11.707], [13.571, 11.737, 13.45], [10.9, 4.946, 3.355], [1.335, 6.404, 6.232], [3.316, 0.345, 11.772], [0.114, 6.799, 4.053], [12.361, 14.061, 8.438], [4.067, 8.633, 8.078], [11.403, 7.61, 5.989], [5.974, 5.99, 1.332], [7.078, 1.143, 2.847], [14.235, 3.011, 3.48], [9.369, 0.671, 6.146], [3.64, 7.35, 13.132]], "Sb": [[5.386, 6.719, 11.171], [9.601, 10.519, 13.452], [6.456, 13.933, 13.218], [13.29, 5.141, 2.18], [2.637, 10.049, 4.444], [6.683, 5.832, 3.921], [11.933, 2.34, 11.214], [14.244, 10.658, 8.882], [1.599, 8.974, 7.08], [9.753, 8.296, 9.542], [6.463, 10.631, 10.778], [7.764, 13.208, 1.448], [9.46, 13.113, 12.169], [1.082, 0.508, 5.926], [6.428, 2.988, 9.006], [7.737, 13.335, 7.459], [5.69, 12.45, 3.719], [12.206, 4.832, 9.76], [0.594, 0.697, 8.715], [11.67, 11.251, 1.037], [5.999, 9.876, 6.684], [0.42, 8.264, 10.617], [7.847, 2.535, 5.042], [11.017, 13.695, 4.491], [11.556, 9.267, 11.612], [9.056, 6.776, 2.616], [0.767, 4.16, 7.653], [2.835, 2.772, 6.007], [9.669, 9.835, 3.414], [4.72, 3.775, 0.651], [2.177, 12.557, 9.062], [8.322, 0.883, 9.684], [9.894, 11.413, 8.205], [13.545, 5.868, 12.119], [10.631, 1.839, 8.134], [13.325, 2.555, 5.911], [0.523, 1.37, 0.068], [5.735, 3.942, 12.157], [1.875, 13.236, 2.62], [0.422, 7.52, 0.352], [12.86, 3.43, 13.752], [9.543, 5.578, 10.562], [4.653, 6.018, 8.219], [11.628, 12.358, 10.342], [12.208, 12.107, 6.632], [5.488, 8.439, 4.172], [10.102, 2.751, 0.445], [11.151, 6.983, 13.273], [5.651, 1.493, 6.657], [8.533, 4.684, 7.97], [1.857, 9.354, 12.846], [10.447, 14.067, 0.443]], "Se": [[5.691, 11.414, 13.091], [1.905, 12.712, 11.616], [12.083, 8.036, 8.192], [7.195, 9.724, 2.583], [2.303, 3.442, 3.504], [4.776, 0.634, 3.419], [7.152, 2.666, 1.036], [8.992, 12.104, 4.486], [10.516, 2.631, 3.214], [4.873, 8.042, 0.768], [1.746, 7.859, 2.642], [7.061, 6.792, 7.526], [0.591, 11.63, 4.24], [8.168, 6.025, 0.287], [1.745, 2.231, 11.527], [2.484, 5.28, 13.84], [9.476, 2.664, 11.945], [1.338, 11.888, 0.479], [7.395, 8.344, 11.743], [9.236, 8.49, 5.657], [12.936, 8.687, 4.549], [2.24, 5.803, 10.19], [4.847, 0.23, 10.069], [13.09, 14.141, 13.082], [13.675, 0.888, 2.435], [3.904, 11.421, 2.166], [4.171, 11.733, 6.047], [11.351, 5.234, 5.712], [4.073, 0.503, 14.004], [4.028, 9.787, 10.19], [12.287, 8.472, 0.99], [3.653, 6.186, 5.601]]}}, "structure_relaxed_by_dft": {"cubic_cell_side_angstrom": 14.37, "positions_angstrom": {"Ge": [[3.096, 4.106, 11.918], [13.689, 11.72, 13.373], [11.018, 5.02, 3.546], [1.291, 6.597, 6.338], [3.347, 0.306, 11.96], [0.104, 6.923, 4.139], [12.404, 0.016, 8.548], [4.071, 8.691, 8.091], [11.476, 7.756, 6.042], [6.228, 5.904, 1.318], [7.103, 1.096, 2.73], [14.277, 3.004, 3.663], [9.299, 0.718, 6.177], [3.704, 7.338, 13.27]], "Sb": [[5.283, 6.67, 11.193], [9.272, 10.662, 13.374], [6.569, 14.013, 13.363], [13.413, 5.167, 2.381], [2.733, 10.192, 4.618], [6.836, 5.92, 3.957], [12.434, 2.541, 11.279], [14.185, 10.827, 9.173], [1.558, 9.207, 7.19], [9.554, 8.274, 9.475], [6.556, 10.555, 10.861], [7.967, 13.243, 1.436], [9.708, 13.398, 12.325], [1.069, 0.57, 6.143], [6.372, 3.017, 8.876], [7.794, 13.367, 7.613], [5.884, 12.362, 3.388], [12.417, 5.007, 9.662], [0.58, 0.84, 8.94], [11.519, 11.201, 0.722], [6.082, 9.85, 6.687], [0.919, 8.557, 10.676], [7.79, 2.573, 4.923], [10.845, 13.713, 4.478], [11.169, 9.406, 11.575], [9.231, 6.88, 2.694], [0.695, 4.262, 7.769], [2.838, 2.845, 6.064], [9.661, 9.964, 3.476], [4.921, 3.709, 0.595], [2.065, 12.708, 9.273], [8.273, 0.95, 9.684], [10.02, 11.586, 8.221], [13.74, 6.338, 11.845], [10.569, 1.97, 8.188], [13.362, 2.566, 6.088], [0.55, 1.453, 0.362], [5.75, 3.918, 12.183], [2.027, 13.101, 2.233], [0.416, 7.461, 0.386], [13.18, 3.672, 13.871], [9.64, 5.521, 10.399], [4.578, 6.032, 8.079], [11.783, 12.535, 10.369], [12.3, 12.48, 6.655], [5.495, 8.464, 4.164], [10.465, 2.824, 0.305], [11.212, 7.022, 13.133], [5.538, 1.586, 6.516], [8.542, 4.674, 7.825], [1.973, 9.43, 13.239], [10.989, 14.235, 0.446]], "Se": [[5.626, 11.516, 13.037], [1.884, 12.791, 11.849], [12.008, 8.274, 8.267], [7.241, 9.707, 2.537], [2.284, 3.311, 3.531], [4.822, 0.463, 3.283], [7.249, 2.383, 0.708], [8.876, 12.055, 4.87], [10.526, 2.75, 3.306], [5.093, 7.935, 0.723], [1.663, 8.004, 2.647], [7.005, 6.795, 7.509], [0.988, 12.051, 4.444], [8.479, 5.88, 0.385], [1.72, 2.16, 11.936], [2.546, 5.3, 14.026], [9.944, 2.471, 12.01], [0.212, 11.504, 1.296], [7.359, 8.195, 11.831], [9.245, 8.441, 5.616], [12.987, 8.813, 4.554], [2.329, 5.591, 10.291], [4.687, 0.364, 10.111], [13.319, 14.282, 13.302], [13.66, 0.914, 2.629], [3.926, 11.268, 2.015], [4.377, 11.768, 6.046], [11.56, 5.374, 5.897], [4.151, 0.313, 14.198], [4.1, 9.79, 10.25], [12.273, 8.421, 0.781], [3.591, 6.284, 5.553]]}}, "run_times": ["melt and quench on a learned NEP in LAMMPS, and an anneal on PET-MAD-S 1.6, 6 runs (98 to 102 atoms): 718 to 823 s each on 4 vCPUs (Intel Xeon).", "r²SCAN+rVV10 relaxation in VASP, 6 runs (98 to 102 atoms): 479 to 1,084 s each on 16 vCPUs (AMD EPYC, Intel Xeon).", "r²SCAN response to a field in VASP, with no result, 2 runs: 77 to 3,967 s each on 16 vCPUs (Intel Xeon).", "r²SCAN+rVV10 elastic constants in VASP, 6 runs (98 to 102 atoms): 586 to 973 s each on 16 vCPUs (AMD EPYC, Intel Xeon).", "HSE06 levels in VASP, 4 runs (98 to 102 atoms): 144 to 286 s each on 16 vCPUs (AMD EPYC, Intel Xeon).", "r²SCAN optical spectrum in VASP, 4 runs (98 to 102 atoms): 335 to 671 s each on 16 vCPUs (AMD EPYC, Intel Xeon).", "r²SCAN response to a field in VASP, 2 runs (102 atoms): 1,828 to 5,294 s each on 16 vCPUs (Intel Xeon).", "r²SCAN+rVV10 force constants in VASP (102 atoms): 368 s on 16 vCPUs (Intel Xeon)."]}